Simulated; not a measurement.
{"series": "F on O in ZnO", "what_changes": "the dopant's concentration, and with it the shape of its ordered array", "about": "These values are gathered from the members' own records, and the series may have further members that aren't given here. A pair of members is compared in the methods that have both. The methods disagree on it if two put it in opposite orders, each by more than any stated margin, and it's otherwise too close to tell if one is within that margin. Signs are counted likewise. A percentage is null where the mean size is within the margin. Agreement between methods doesn't show that they're right.", "quantities": [{"quantity": "free electrons for each dopant, with holes negative", "methods_and_checks": ["Plane-wave PAW calculations in VASP 6.6.1 (our patched build) of ordered supercells with the undoped lattice, on r²SCAN's structures (with rVV10 in a layered host), with no spin–orbit coupling. Our own script unfolds their bands onto the host's."], "members": [{"member": "1.39% of the O sites (5.9×10²⁰ cm⁻³)", "r²SCAN": 1.0, "TASK": 1.0, "LAK": 1.0}, {"member": "2.08% of the O sites (8.8×10²⁰ cm⁻³)", "HSE06": 1.0, "r²SCAN": 1.0, "TASK": 1.0, "LAK": 1.0}, {"member": "2.78% of the O sites (1.2×10²¹ cm⁻³)", "HSE06": 1.0, "r²SCAN": 1.0, "TASK": 1.0, "LAK": 1.0}, {"member": "6.25% of the O sites (2.6×10²¹ cm⁻³)", "HSE06": 1.0, "r²SCAN": 1.0, "TASK": 1.0, "LAK": 1.0}], "agreement": {"margin": 0.15, "all methods": {"on_each_member's_sign": {"agree": 4, "disagree": 0}, "on_each_pair's_order": {"agree": 0, "disagree": 0, "too_close_to_tell": 6}}, "TASK against r²SCAN": {"on_each_member's_sign": {"agree": 4, "disagree": 0}, "on_each_pair's_order": {"agree": 0, "disagree": 0, "too_close_to_tell": 6}, "mean_difference": 0.0, "mean_absolute_difference_as_percent_of_the_mean_size": 0.0, "mean_absolute_difference_in_changes_between_members_as_percent_of_their_mean_size": null}, "LAK against r²SCAN": {"on_each_member's_sign": {"agree": 4, "disagree": 0}, "on_each_pair's_order": {"agree": 0, "disagree": 0, "too_close_to_tell": 6}, "mean_difference": 0.0, "mean_absolute_difference_as_percent_of_the_mean_size": 0.0, "mean_absolute_difference_in_changes_between_members_as_percent_of_their_mean_size": null}, "HSE06 against r²SCAN": {"on_each_member's_sign": {"agree": 3, "disagree": 0}, "on_each_pair's_order": {"agree": 0, "disagree": 0, "too_close_to_tell": 3}, "mean_difference": 0.0, "mean_absolute_difference_as_percent_of_the_mean_size": 0.0, "mean_absolute_difference_in_changes_between_members_as_percent_of_their_mean_size": null}}}, {"quantity": "the change in the gap between the host's band edges, at the undoped lattice, in eV", "methods_and_checks": ["Plane-wave PAW calculations in VASP 6.6.1 (our patched build) of ordered supercells with the undoped lattice, on r²SCAN's structures (with rVV10 in a layered host), with no spin–orbit coupling. Our own script unfolds their bands onto the host's. None of these functionals has the carriers' dynamical screening, which narrows a real doped crystal's gap, and only the hybrid has part of their exchange. The gap's narrowing by carriers missed our check: for Si in β-Ga₂O₃ and Zn in GaAs, HSE06 gave only about 12% of that inferred from measurements, and the meta-GGAs about 5%. For 11 isovalent dopants in tetrahedral hosts and In₂O₃, HSE06's change of gap, with the lattice free, always had the measured sign, and a median error of 0.02 eV, or 18% (15 to 34% in the meta-GGAs). It missed our check on the differences between one host's dopants. The array's shape matters. For 147 dopants in two shapes of cell, scaled to one concentration, r²SCAN's change of gap differed by a median of 0.012 eV (28% of it), and for one in ten by over 0.04 eV, or more than its own size. The edges are the host's own, at Γ and at Γ, and each is the mean of any states that the dopant splits, at one k-point of the cell. Its own states, a split-off one or another valley may lie further into the gap."], "members": [{"member": "1.39% of the O sites (5.9×10²⁰ cm⁻³)", "r²SCAN": -0.027, "TASK": -0.045, "LAK": -0.026}, {"member": "2.08% of the O sites (8.8×10²⁰ cm⁻³)", "HSE06": -0.124, "r²SCAN": -0.041, "TASK": -0.067, "LAK": -0.039}, {"member": "2.78% of the O sites (1.2×10²¹ cm⁻³)", "HSE06": -0.166, "r²SCAN": -0.061, "TASK": -0.097, "LAK": -0.06}, {"member": "6.25% of the O sites (2.6×10²¹ cm⁻³)", "HSE06": -0.387, "r²SCAN": -0.181, "TASK": -0.259, "LAK": -0.178}], "agreement": {"margin": 0.01, "all methods": {"on_each_member's_sign": {"agree": 4, "disagree": 0}, "on_each_pair's_order": {"agree": 6, "disagree": 0}}, "TASK against r²SCAN": {"on_each_member's_sign": {"agree": 4, "disagree": 0}, "on_each_pair's_order": {"agree": 6, "disagree": 0}, "mean_difference": -0.0395, "mean_absolute_difference_as_percent_of_the_mean_size": 51.0, "mean_absolute_difference_in_changes_between_members_as_percent_of_their_mean_size": 39.4}, "LAK against r²SCAN": {"on_each_member's_sign": {"agree": 4, "disagree": 0}, "on_each_pair's_order": {"agree": 6, "disagree": 0}, "mean_difference": 0.00175, "mean_absolute_difference_as_percent_of_the_mean_size": 2.3, "mean_absolute_difference_in_changes_between_members_as_percent_of_their_mean_size": 1.5}, "HSE06 against r²SCAN": {"on_each_member's_sign": {"agree": 3, "disagree": 0}, "on_each_pair's_order": {"agree": 3, "disagree": 0}, "mean_difference": -0.131, "mean_absolute_difference_as_percent_of_the_mean_size": 139.2, "mean_absolute_difference_in_changes_between_members_as_percent_of_their_mean_size": 87.9}}}, {"quantity": "the change in the gap once the lattice is free, in eV", "methods_and_checks": ["Plane-wave PAW calculations in VASP 6.6.1 (our patched build) of ordered supercells with the undoped lattice, on r²SCAN's structures (with rVV10 in a layered host), with no spin–orbit coupling. Our own script unfolds their bands onto the host's. None of these functionals has the carriers' dynamical screening, which narrows a real doped crystal's gap, and only the hybrid has part of their exchange. The gap's narrowing by carriers missed our check: for Si in β-Ga₂O₃ and Zn in GaAs, HSE06 gave only about 12% of that inferred from measurements, and the meta-GGAs about 5%. For 11 isovalent dopants in tetrahedral hosts and In₂O₃, HSE06's change of gap, with the lattice free, always had the measured sign, and a median error of 0.02 eV, or 18% (15 to 34% in the meta-GGAs). It missed our check on the differences between one host's dopants. The array's shape matters. For 147 dopants in two shapes of cell, scaled to one concentration, r²SCAN's change of gap differed by a median of 0.012 eV (28% of it), and for one in ten by over 0.04 eV, or more than its own size. The edges are the host's own, at Γ and at Γ, and each is the mean of any states that the dopant splits, at one k-point of the cell. Its own states, a split-off one or another valley may lie further into the gap. To that is added the undoped host's change of gap, in r²SCAN, under the strain that would free the doped cell."], "members": [{"member": "1.39% of the O sites (5.9×10²⁰ cm⁻³)", "r²SCAN": -0.034, "TASK": -0.051, "LAK": -0.033}, {"member": "2.08% of the O sites (8.8×10²⁰ cm⁻³)", "HSE06": -0.135, "r²SCAN": -0.052, "TASK": -0.078, "LAK": -0.05}, {"member": "2.78% of the O sites (1.2×10²¹ cm⁻³)", "HSE06": -0.18, "r²SCAN": -0.075, "TASK": -0.11, "LAK": -0.073}, {"member": "6.25% of the O sites (2.6×10²¹ cm⁻³)", "HSE06": -0.416, "r²SCAN": -0.209, "TASK": -0.287, "LAK": -0.206}], "agreement": {"margin": 0.01, "all methods": {"on_each_member's_sign": {"agree": 4, "disagree": 0}, "on_each_pair's_order": {"agree": 6, "disagree": 0}}, "TASK against r²SCAN": {"on_each_member's_sign": {"agree": 4, "disagree": 0}, "on_each_pair's_order": {"agree": 6, "disagree": 0}, "mean_difference": -0.039, "mean_absolute_difference_as_percent_of_the_mean_size": 42.2, "mean_absolute_difference_in_changes_between_members_as_percent_of_their_mean_size": 35.0}, "LAK against r²SCAN": {"on_each_member's_sign": {"agree": 4, "disagree": 0}, "on_each_pair's_order": {"agree": 6, "disagree": 0}, "mean_difference": 0.002, "mean_absolute_difference_as_percent_of_the_mean_size": 2.2, "mean_absolute_difference_in_changes_between_members_as_percent_of_their_mean_size": 1.1}, "HSE06 against r²SCAN": {"on_each_member's_sign": {"agree": 3, "disagree": 0}, "on_each_pair's_order": {"agree": 3, "disagree": 0}, "mean_difference": -0.132, "mean_absolute_difference_as_percent_of_the_mean_size": 117.6, "mean_absolute_difference_in_changes_between_members_as_percent_of_their_mean_size": 79.0}}}, {"quantity": "the Fermi level's depth into the conduction band, in eV", "methods_and_checks": ["Plane-wave PAW calculations in VASP 6.6.1 (our patched build) of ordered supercells with the undoped lattice, on r²SCAN's structures (with rVV10 in a layered host), with no spin–orbit coupling. Our own script unfolds their bands onto the host's. The rise of the absorption edge, or of the Fermi level over the valence edge, missed our check: for 10 donors in oxides and GaN, HSE06's was always above the measured one, by a median of 0.24 eV, or 82%, and the meta-GGAs' by 0.23 to 0.29 eV. It had the right order in 39 of the 41 pairs of one lab's samples that differ by over 0.05 eV. Between two shapes of cell, for 120 donors and acceptors in r²SCAN, the dopant's effect on the Fermi level differed by a median of 0.006 eV (2% of its depth), and for one in ten by over 0.04 eV (9%). Its effect on the mass differed by under 4% of the mass for nine in ten."], "members": [{"member": "1.39% of the O sites (5.9×10²⁰ cm⁻³)", "r²SCAN": 0.863, "TASK": 0.785, "LAK": 0.827}, {"member": "2.08% of the O sites (8.8×10²⁰ cm⁻³)", "HSE06": 1.026, "r²SCAN": 1.052, "TASK": 0.975, "LAK": 1.014}, {"member": "2.78% of the O sites (1.2×10²¹ cm⁻³)", "HSE06": 1.196, "r²SCAN": 1.205, "TASK": 1.132, "LAK": 1.168}, {"member": "6.25% of the O sites (2.6×10²¹ cm⁻³)", "HSE06": 1.795, "r²SCAN": 1.729, "TASK": 1.681, "LAK": 1.693}], "agreement": {"margin": 0.03, "all methods": {"on_each_member's_sign": {"agree": 4, "disagree": 0}, "on_each_pair's_order": {"agree": 6, "disagree": 0}}, "TASK against r²SCAN": {"on_each_member's_sign": {"agree": 4, "disagree": 0}, "on_each_pair's_order": {"agree": 6, "disagree": 0}, "mean_difference": -0.069, "mean_absolute_difference_as_percent_of_the_mean_size": 5.7, "mean_absolute_difference_in_changes_between_members_as_percent_of_their_mean_size": 3.4}, "LAK against r²SCAN": {"on_each_member's_sign": {"agree": 4, "disagree": 0}, "on_each_pair's_order": {"agree": 6, "disagree": 0}, "mean_difference": -0.0368, "mean_absolute_difference_as_percent_of_the_mean_size": 3.0, "mean_absolute_difference_in_changes_between_members_as_percent_of_their_mean_size": 0.3}, "HSE06 against r²SCAN": {"on_each_member's_sign": {"agree": 3, "disagree": 0}, "on_each_pair's_order": {"agree": 3, "disagree": 0}, "mean_difference": 0.0103, "mean_absolute_difference_as_percent_of_the_mean_size": 2.5, "mean_absolute_difference_in_changes_between_members_as_percent_of_their_mean_size": 13.6}}}, {"quantity": "the electrons' optical mass, in free electron masses", "methods_and_checks": ["Plane-wave PAW calculations in VASP 6.6.1 (our patched build) of ordered supercells with the undoped lattice, on r²SCAN's structures (with rVV10 in a layered host), with no spin–orbit coupling. Our own script unfolds their bands onto the host's. The masses missed our check against measured plasma energies: for 10 pairs of host and dopant, HSE06's median error was 32%, and the meta-GGAs' 19 to 34%. In HSE06, Mo in In₂O₃ got no mass, and counts as a miss. P in Ge was within 1%, Sn in In₂O₃ about 10% too light, C in GaAs 45% too heavy, and Nb in SrTiO₃ 65% too light. Two labs' masses for Al in ZnO themselves differ by a factor of 1.8. Between two shapes of cell, for 120 donors and acceptors in r²SCAN, the dopant's effect on the Fermi level differed by a median of 0.006 eV (2% of its depth), and for one in ten by over 0.04 eV (9%). Its effect on the mass differed by under 4% of the mass for nine in ten."], "members": [{"member": "1.39% of the O sites (5.9×10²⁰ cm⁻³)", "r²SCAN": 0.398, "TASK": 0.399, "LAK": 0.401}, {"member": "2.08% of the O sites (8.8×10²⁰ cm⁻³)", "HSE06": 0.414, "r²SCAN": 0.44, "TASK": 0.434, "LAK": 0.441}, {"member": "2.78% of the O sites (1.2×10²¹ cm⁻³)", "HSE06": 0.441, "r²SCAN": 0.474, "TASK": 0.463, "LAK": 0.474}, {"member": "6.25% of the O sites (2.6×10²¹ cm⁻³)", "HSE06": 0.539, "r²SCAN": 0.594, "TASK": 0.567, "LAK": 0.589}], "agreement": {"margin": 0.04, "all methods": {"on_each_member's_sign": {"agree": 4, "disagree": 0}, "on_each_pair's_order": {"agree": 4, "disagree": 0, "too_close_to_tell": 2}}, "TASK against r²SCAN": {"on_each_member's_sign": {"agree": 4, "disagree": 0}, "on_each_pair's_order": {"agree": 4, "disagree": 0, "too_close_to_tell": 2}, "mean_difference": -0.0107, "mean_absolute_difference_as_percent_of_the_mean_size": 2.4, "mean_absolute_difference_in_changes_between_members_as_percent_of_their_mean_size": 14.3}, "LAK against r²SCAN": {"on_each_member's_sign": {"agree": 4, "disagree": 0}, "on_each_pair's_order": {"agree": 4, "disagree": 0, "too_close_to_tell": 2}, "mean_difference": -0.00025, "mean_absolute_difference_as_percent_of_the_mean_size": 0.5, "mean_absolute_difference_in_changes_between_members_as_percent_of_their_mean_size": 4.0}, "HSE06 against r²SCAN": {"on_each_member's_sign": {"agree": 3, "disagree": 0}, "on_each_pair's_order": {"agree": 2, "disagree": 0, "too_close_to_tell": 1}, "mean_difference": -0.038, "mean_absolute_difference_as_percent_of_the_mean_size": 7.6, "mean_absolute_difference_in_changes_between_members_as_percent_of_their_mean_size": 18.8}}}, {"quantity": "the electrons' optical mass over that of the undoped host's rigid bands with as many, less one, in %", "methods_and_checks": ["Plane-wave PAW calculations in VASP 6.6.1 (our patched build) of ordered supercells with the undoped lattice, on r²SCAN's structures (with rVV10 in a layered host), with no spin–orbit coupling. Our own script unfolds their bands onto the host's. Between two shapes of cell, for 120 donors and acceptors in r²SCAN, the dopant's effect on the Fermi level differed by a median of 0.006 eV (2% of its depth), and for one in ten by over 0.04 eV (9%). Its effect on the mass differed by under 4% of the mass for nine in ten."], "members": [{"member": "1.39% of the O sites (5.9×10²⁰ cm⁻³)", "r²SCAN": 1.0, "TASK": 0.0, "LAK": 1.0}, {"member": "2.08% of the O sites (8.8×10²⁰ cm⁻³)", "HSE06": -1.0, "r²SCAN": 1.0, "TASK": 1.0, "LAK": 1.0}, {"member": "2.78% of the O sites (1.2×10²¹ cm⁻³)", "HSE06": -1.0, "r²SCAN": 1.0, "TASK": 1.0, "LAK": 1.0}, {"member": "6.25% of the O sites (2.6×10²¹ cm⁻³)", "HSE06": -2.0, "r²SCAN": 2.0, "TASK": 1.0, "LAK": 2.0}], "agreement": {"margin": 8.0, "all methods": {"on_each_member's_sign": {"agree": 0, "disagree": 0, "too_close_to_tell": 4}, "on_each_pair's_order": {"agree": 0, "disagree": 0, "too_close_to_tell": 6}}, "TASK against r²SCAN": {"on_each_member's_sign": {"agree": 0, "disagree": 0, "too_close_to_tell": 4}, "on_each_pair's_order": {"agree": 0, "disagree": 0, "too_close_to_tell": 6}, "mean_difference": -0.5, "mean_absolute_difference_as_percent_of_the_mean_size": null, "mean_absolute_difference_in_changes_between_members_as_percent_of_their_mean_size": null}, "LAK against r²SCAN": {"on_each_member's_sign": {"agree": 0, "disagree": 0, "too_close_to_tell": 4}, "on_each_pair's_order": {"agree": 0, "disagree": 0, "too_close_to_tell": 6}, "mean_difference": 0.0, "mean_absolute_difference_as_percent_of_the_mean_size": null, "mean_absolute_difference_in_changes_between_members_as_percent_of_their_mean_size": null}, "HSE06 against r²SCAN": {"on_each_member's_sign": {"agree": 0, "disagree": 0, "too_close_to_tell": 3}, "on_each_pair's_order": {"agree": 0, "disagree": 0, "too_close_to_tell": 3}, "mean_difference": -2.67, "mean_absolute_difference_as_percent_of_the_mean_size": null, "mean_absolute_difference_in_changes_between_members_as_percent_of_their_mean_size": null}}}, {"quantity": "the rise of the vertical absorption edge with electrons, at the undoped lattice, in eV", "methods_and_checks": ["Plane-wave PAW calculations in VASP 6.6.1 (our patched build) of ordered supercells with the undoped lattice, on r²SCAN's structures (with rVV10 in a layered host), with no spin–orbit coupling. Our own script unfolds their bands onto the host's. None of these functionals has the carriers' dynamical screening, which narrows a real doped crystal's gap, and only the hybrid has part of their exchange. The rise of the absorption edge, or of the Fermi level over the valence edge, missed our check: for 10 donors in oxides and GaN, HSE06's was always above the measured one, by a median of 0.24 eV, or 82%, and the meta-GGAs' by 0.23 to 0.29 eV. It had the right order in 39 of the 41 pairs of one lab's samples that differ by over 0.05 eV."], "members": [{"member": "1.39% of the O sites (5.9×10²⁰ cm⁻³)", "r²SCAN": 0.922, "TASK": 0.829, "LAK": 0.887}, {"member": "2.08% of the O sites (8.8×10²⁰ cm⁻³)", "HSE06": 1.017, "r²SCAN": 1.122, "TASK": 1.023, "LAK": 1.086}, {"member": "2.78% of the O sites (1.2×10²¹ cm⁻³)", "HSE06": 1.17, "r²SCAN": 1.278, "TASK": 1.173, "LAK": 1.241}, {"member": "6.25% of the O sites (2.6×10²¹ cm⁻³)", "HSE06": 1.643, "r²SCAN": 1.773, "TASK": 1.654, "LAK": 1.739}], "agreement": {"margin": 0.03, "all methods": {"on_each_member's_sign": {"agree": 4, "disagree": 0}, "on_each_pair's_order": {"agree": 6, "disagree": 0}}, "TASK against r²SCAN": {"on_each_member's_sign": {"agree": 4, "disagree": 0}, "on_each_pair's_order": {"agree": 6, "disagree": 0}, "mean_difference": -0.104, "mean_absolute_difference_as_percent_of_the_mean_size": 8.2, "mean_absolute_difference_in_changes_between_members_as_percent_of_their_mean_size": 3.1}, "LAK against r²SCAN": {"on_each_member's_sign": {"agree": 4, "disagree": 0}, "on_each_pair's_order": {"agree": 6, "disagree": 0}, "mean_difference": -0.0355, "mean_absolute_difference_as_percent_of_the_mean_size": 2.8, "mean_absolute_difference_in_changes_between_members_as_percent_of_their_mean_size": 0.4}, "HSE06 against r²SCAN": {"on_each_member's_sign": {"agree": 3, "disagree": 0}, "on_each_pair's_order": {"agree": 3, "disagree": 0}, "mean_difference": -0.114, "mean_absolute_difference_as_percent_of_the_mean_size": 8.2, "mean_absolute_difference_in_changes_between_members_as_percent_of_their_mean_size": 3.8}}}, {"quantity": "the lattice's mean linear strain over the dopants' density, in Å³", "methods_and_checks": ["r²SCAN in VASP 6.6.1 (our patched build): the stress of an ordered supercell, relaxed at the undoped lattice, over the host's stiffness. Against measured lattices, for 17 dopants in Si, Ge, diamond, GaAs, GaSb and two oxides, the median error in the strain over the dopants' density was 0.25 Å³, or 9%, with every sign right, which passed our check. In those oxides, Nb's in SrTiO₃ was 1% too large, and Sn's in In₂O₃ 37% too small. It has no layered host."], "members": [{"member": "1.39% of the O sites (5.9×10²⁰ cm⁻³)", "r²SCAN": 2.31}, {"member": "2.08% of the O sites (8.8×10²⁰ cm⁻³)", "r²SCAN": 2.3}, {"member": "2.78% of the O sites (1.2×10²¹ cm⁻³)", "r²SCAN": 2.31}, {"member": "6.25% of the O sites (2.6×10²¹ cm⁻³)", "r²SCAN": 2.23}]}]}